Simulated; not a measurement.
{"formula": "LaPdAuZn", "space_group": "R3m", "property": "relaxed structure and formation energy", "method": {"name": "r²SCAN", "program": "dft", "known_error": "On alloys and other crystals with few anions or none in our tests, it missed measured formation enthalpies by 0.05 eV per atom and volumes by 1.5% on average. Its competing phases and elements may have used any of our builds. Put on one zero, their energies agreed within 0.13 meV per atom in nine of ten, but about one magnetic run in fifty ended in another state."}, "notes": ["A learned potential took the relaxation's first steps, and DFT finished it. No distortion of lower symmetry was looked for, except any that an order of spins or orbitals brings, so the crystal may be unstable against one.", "The values with spin–orbit coupling rest on a further run, with no atom moved. All the others leave it out.", "The hull is built from a list of measured and predicted phases of these elements, in the same method. Most of those were relaxed by a learned potential and then loosely by DFT, which in a few left the potential's cell as it was.", "In our tests the cohesive energies of 22 transition metals missed by 0.4 eV per atom on average, and a compound carries its elements' errors in proportion.", "The states at the Fermi level are averaged over about 0.1 eV.", "The formation energy is relative to double hcp La, fcc Pd (ferromagnetic in r²SCAN, unlike the real metal; the moments lower that metal by about 10 meV per Pd atom), fcc Au and hcp Zn.", "Our list of phases has no other structure of this formula, so none was compared."], "structure": {"cell": {"a": 4.469, "c": 14.867}, "sites": [["La", "3a", 0, 0, 0], ["Pd", "3a", 0, 0, 0.2116], ["Au", "3a", 0, 0, 0.7889], ["Zn", "3a", 0, 0, 0.5107]], "relaxed_in": "r²SCAN", "before_relaxation": {"source": "a calculated one from the Alexandria database", "space_group": "R3m", "cell": {"a": 4.539, "c": 14.645}, "sites": [["La", "3a", 0, 0, 0], ["Pd", "3a", 0, 0, 0.2133], ["Au", "3a", 0, 0, 0.7866], ["Zn", "3a", 0, 0, 0.5111]]}}, "values": {"formation_energy_eV_per_atom": -0.744, "energy_above_hull_meV_per_atom": 35, "cohesive_energy_eV_per_atom": 3.98, "band_gap_eV": 0.0, "states_at_fermi_level_per_eV_per_atom": 0.48, "unenhanced_sommerfeld_coefficient_mJ_per_K2_per_mol_of_atoms": 1.13, "density_g_per_cm3": 9.84, "volume_Å3_per_atom": 21.42, "magnetic_order": "none", "formation_energy_with_spin_orbit_eV_per_atom": -0.753, "band_gap_with_spin_orbit_eV": 0.0, "states_at_fermi_level_with_spin_orbit_per_eV_per_atom": 0.46, "dimensions_of_bonding": 3, "is_polar": true, "nearest_neighbours_Å": {"Pd–Zn": 2.63, "Au–Zn": 2.71, "La–Au": 3.14}, "neighbours": {"La": "4 Au (1 at 3.14 and 3 at 3.16 Å), 4 Pd at 3.15 Å and 3 Zn at 3.47 Å", "Pd": "3 Zn at 2.63 Å, 3 Au at 2.90 Å and 4 La at 3.15 Å", "Au": "3 Zn at 2.71 Å, 3 Pd at 2.90 Å and 4 La (1 at 3.14 and 3 at 3.16 Å)", "Zn": "3 Pd at 2.63 Å, 3 Au at 2.71 Å and 3 La at 3.47 Å"}, "lowest_mixture_of_other_formulas": [{"formula": "La2Au3Zn", "space_group": "Fmmm", "share_of_atoms": 0.5, "formation_energy_eV_per_atom": -0.825, "structure_is_from": "OQMD"}, {"formula": "LaPd3Zn2", "space_group": "P6/mmm", "share_of_atoms": 0.5, "formation_energy_eV_per_atom": -0.733, "structure_is_by_analogy": true}], "energy_above_that_mixture_meV_per_atom": 35}, "notes_on_the_results": {"notes": ["No lower state came from starting with parallel or opposed spins."]}, "run_times": {"relaxation_and_ground_state": ["The learned potential PET-MAD, first guess at the structure, which DFT may not use (4 atoms): 9 s on 4 vCPUs (AMD EPYC).", "r²SCAN single point, 7 runs: from 7 s (4 atoms, 100 k-points, spin-polarised) to 24 s (8 atoms, 256 k-points, spin-polarised, light settings) on 4 vCPUs (AMD EPYC), summing to 79 s.", "r²SCAN single point, 2 runs (8 atoms, spin-polarised, light settings): 14 s (216 k-points) and 16 s (256 k-points) on 16 vCPUs (AMD EPYC).", "r²SCAN relaxation (4 atoms, 675 k-points, 6 steps): 19 s on 4 vCPUs (AMD EPYC).", "r²SCAN relaxation (4 atoms, 2,700 k-points, 5 steps): 19 s on 16 vCPUs (AMD EPYC).", "r²SCAN single point with band energies (4 atoms, 675 k-points, bands at 264 k-points): 23 s on 4 vCPUs (AMD EPYC).", "r²SCAN single point with density of states (4 atoms, 2,000 k-points): 26 s on 4 vCPUs (AMD EPYC).", "r²SCAN+SOC single point with density of states (4 atoms, 2,000 k-points): 24 s on 16 vCPUs (AMD EPYC).", "Together these used 30 vCPU-minutes."]}}